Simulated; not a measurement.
{"formula": "Tl3SbBr6", "space_group": "P4_2/m", "property": "refractive index and optical absorption", "method": {"name": "r²SCAN with spin–orbit coupling, by independent particles, with the shift that would give HSE06's gap without the coupling, and without excitons, local fields or phonons", "program": "dft", "known_error": "In our tests it missed 15 measured gaps of compounds of Tl, Pb or Bi by 0.4 eV on average, mostly too low, and eight refractive indices were 4% too high."}, "notes": ["Each transition is smeared by 0.1 eV, which limits how well an onset is placed.", "In our tests on five halides of Tl or Pb, HSE06's gap with the coupling was 0.4 to 1.0 eV narrower than the measured one.", "The remaining notes are on the crystal's structure and ground state.", "Without spin–orbit coupling, the gap in r²SCAN+rVV10 of a halide of Tl or Pb is typically about 10% too narrow.", "With spin–orbit coupling a gap in r²SCAN+rVV10 is usually too narrow, so it needn't be nearer the real one than the gap without."], "caution": "The crystal's structure or ground state is in some doubt; see the notes after the results.", "structure": {"cell": {"a": 9.213, "c": 7.619}, "sites": [["Tl", "2a", 0, 0, 0], ["Tl", "4j", 0.4121, 0.2313, 0], ["Sb", "2c", 0, 0.5, 0], ["Br", "4j", 0.2973, 0.5664, 0], ["Br", "8k", 0.0659, 0.2943, 0.2569]], "relaxed_in": "r²SCAN+rVV10", "starting_structure": "a guess, made by putting other elements into another crystal's structure, and relaxing or resizing it with learned potentials"}, "values": {"refractive_index_at_long_wavelengths": 2.43, "electronic_permittivity": 5.92, "refractive_index_at_589_nm": 2.7, "refractive_index_at_589_nm_by_polarisation": {"across c": 2.72, "along c": 2.65}, "birefringence_at_long_wavelengths": 0.061, "birefringence_at_589_nm": 0.074, "abbe_number": null, "onset_of_direct_absorption_at_1_per_μm_eV": 2.49, "onset_above_band_gap_eV": 0.2, "onset_of_direct_absorption_at_10_per_μm_eV": 2.8, "direct_absorption_at_589_nm_per_μm": 0, "efficiency_of_an_ideal_solar_cell_0.5_μm_thick_by_direct_absorption_percent": 11.4}, "ground_state": {"method": "r²SCAN+rVV10", "program": "dft", "energy_above_hull_meV_per_atom": 1, "magnetic_order": "none"}, "notes_on_the_results": {"notes": ["Every transition is moved up by 0.35 eV, which without the coupling would make the least direct gap 2.85 eV, as in HSE06. The coupling narrows r²SCAN's least direct gap by 0.37 eV, to 2.14 eV, which the shift makes 2.49 eV. It narrows r²SCAN's band gap by 0.34 eV, and the same change turns the 2.63 eV in HSE06 into 2.29 eV.", "Up to 9 eV, the mean ε₂, smoothed, has a peak of 8.4 at 4.9 eV.", "The mean index rises by 0.3732 from 656 to 486 nm, for an Abbe number of 4.6, which doesn't count, since the crystal absorbs at or near those wavelengths.", "Sunlight (AM1.5G) offers 9.1 mA/cm² above the band gap of 2.29 eV, of which a film 500 nm thick on a mirror, with no reflection at its front, absorbs 6.3. With only the radiative loss of a perfect absorber with that gap, a film's efficiency would be 11.4%.", "Without the coupling, by the same functional and shift, absorption would reach 1 per μm at 2.85 eV, which is 0.22 eV above its band gap of 2.63 eV; the index at 589 nm would be 2.60; the Abbe number would be 7.0; a film's efficiency would be 5.7%.", "The remaining notes are on the crystal's structure and ground state.", "Learned potentials relaxed some other structures of this formula and put them higher, and DFT didn't calculate them, so one may still be lower."]}, "run_times": {"this_property": ["r²SCAN single point (20 atoms, 3×3×3 k-mesh): 11 s on 4 vCPUs (Intel Xeon).", "r²SCAN single point (20 atoms, 72 k-points): 8 s on 16 vCPUs (Intel Xeon).", "r²SCAN single point with band energies, 3 runs (20 atoms, 3×3×3 k-mesh): from 11 s (bands at 35 k-points) to 33 s (bands at 31 k-points) on 16 vCPUs (Intel Xeon), summing to 63 s.", "HSE06 single point with band energies (20 atoms, 3×3×3 k-mesh, bands at 6 k-points): 1.9 min on 32 vCPUs (AMD EPYC).", "r²SCAN+SOC single point with band energies (20 atoms, 3×3×3 k-mesh, with a search for the band edges): 20 min on 16 vCPUs (AMD EPYC).", "r²SCAN+SOC single point with independent-particle optics (20 atoms, 36 k-points, 288-point k-mesh for the optics, 224 empty bands): 66 min on 16 vCPUs (Intel Xeon).", "r²SCAN single point with independent-particle optics (20 atoms, 36 k-points, 288-point k-mesh for the optics, 112 empty bands): 2.2 min on 16 vCPUs (AMD EPYC).", "r²SCAN single point with independent-particle optics (20 atoms, 36 k-points, 112 empty bands): 15 min on 4 vCPUs (Intel Xeon).", "Together these used 26 vCPU-hours."]}}